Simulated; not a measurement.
{"formula": "Hf2PtAg3", "space_group": "P4mm", "property": "relaxed structure and formation energy", "method": {"name": "r²SCAN", "program": "dft", "known_error": "On alloys and other crystals with few anions or none in our tests, it missed measured formation enthalpies by 0.05 eV per atom and volumes by 1.5% on average. Its competing phases and elements may have used any of our builds. Put on one zero, their energies agreed within 0.13 meV per atom in nine of ten, but about one magnetic run in fifty ended in another state."}, "notes": ["A learned potential took the relaxation's first steps, and DFT finished it. No distortion of lower symmetry was looked for, except any that an order of spins or orbitals brings, so the crystal may be unstable against one.", "The values with spin–orbit coupling rest on a further run, with no atom moved and the spins started along c. All the others leave it out.", "The hull is built from a list of measured and predicted phases of these elements, in the same method. Most of those were relaxed by a learned potential and then loosely by DFT, which in a few left the potential's cell as it was.", "In our tests the cohesive energies of 22 transition metals missed by 0.4 eV per atom on average, and a compound carries its elements' errors in proportion.", "The states at the Fermi level are averaged over about 0.1 eV.", "A label such as Hf1 counts that element's sites, in the structure's order.", "The formation energy is relative to hcp Hf, fcc Pt and fcc Ag.", "Our list of phases has no other structure of this formula, so none was compared.", "r²SCAN can give a metal moments that are too large, or that the real one lacks, and can choose the wrong order."], "caution": "Some of these results are doubtful; see the notes after them.", "values": {"formation_energy_eV_per_atom": -0.361, "energy_above_hull_meV_per_atom": 83, "cohesive_energy_eV_per_atom": 4.86, "band_gap_eV": 0.0, "states_at_fermi_level_per_eV_per_atom": 0.27, "unenhanced_sommerfeld_coefficient_mJ_per_K2_per_mol_of_atoms": 0.64, "density_g_per_cm3": 13.42, "volume_Å3_per_atom": 18.05, "magnetic_order": "antiferromagnetic", "kind_of_order_is_decided_in_this_method": false, "net_moment_μB_per_formula_unit": 0.0, "formation_energy_with_spin_orbit_eV_per_atom": -0.356, "band_gap_with_spin_orbit_eV": 0.0, "states_at_fermi_level_with_spin_orbit_per_eV_per_atom": 0.27, "dimensions_of_bonding": 3, "is_polar": true, "nearest_neighbours_Å": {"Hf–Pt": 2.79, "Hf–Ag": 2.8, "Ag–Ag": 2.84}, "neighbours": {"Hf1": "9 Ag (4 at 2.86, 4 at 2.93 and 1 at 2.94 Å), 1 Pt at 2.95 Å and 4 Hf at 3.51 Å", "Hf2": "4 Pt at 2.79 Å, 6 Ag (1 at 2.80, 4 at 2.97 and 1 at 3.02 Å) and 4 Hf at 3.51 Å", "Pt": "5 Hf (4 at 2.79 and 1 at 2.95 Å) and 5 Ag (1 at 2.90 and 4 at 2.92 Å)", "Ag1": "4 Ag at 2.84 Å, 1 Pt at 2.90 Å and 5 Hf (1 at 2.94 and 4 at 2.97 Å)", "Ag2": "5 Hf (1 at 2.80 and 4 at 2.86 Å), 4 Pt at 2.92 Å and 1 Ag at 2.98 Å", "Ag3": "5 Ag (4 at 2.84 and 1 at 2.98 Å) and 5 Hf (4 at 2.93 and 1 at 3.02 Å)"}, "shortest_distances_of_other_pairs_Å": {"Pt–Pt": 3.51}, "lowest_mixture_of_other_formulas": [{"formula": "HfAg", "space_group": "P4/nmm", "share_of_atoms": 0.333, "formation_energy_eV_per_atom": -0.11, "structure_is_from": "the Materials Project"}, {"formula": "HfPt", "space_group": "Cmcm", "share_of_atoms": 0.333, "formation_energy_eV_per_atom": -1.221, "structure_is_from": "the Materials Project"}, {"formula": "Ag", "share_of_atoms": 0.333}], "energy_above_that_mixture_meV_per_atom": 83}, "structure": {"cell": {"a": 3.51, "c": 8.793}, "sites": [["Hf", "1a", 0, 0, 0], ["Hf", "1b", 0.5, 0.5, 0.4799], ["Pt", "1a", 0, 0, 0.3359], ["Ag", "1a", 0, 0, 0.6656], ["Ag", "1b", 0.5, 0.5, 0.1617], ["Ag", "1b", 0.5, 0.5, 0.8232]], "relaxed_in": "r²SCAN", "before_relaxation": {"source": "a calculated one from the Open Quantum Materials Database", "space_group": "P4mm", "cell": {"a": 3.524, "c": 8.823}, "sites": [["Hf", "1a", 0, 0, 0], ["Hf", "1b", 0.5, 0.5, 0.4795], ["Pt", "1a", 0, 0, 0.3349], ["Ag", "1a", 0, 0, 0.6642], ["Ag", "1b", 0.5, 0.5, 0.1607], ["Ag", "1b", 0.5, 0.5, 0.8245]]}}, "notes_on_the_results": {"notes": ["The magnetic order is undecided, since the lowest states are too close to rank with confidence."]}, "run_times": {"relaxation_and_ground_state": ["The learned potential PET-MAD, first guess at the structure, which DFT may not use (6 atoms): 10 s on 4 vCPUs (AMD EPYC).", "r²SCAN single point, 9 runs: from 15 s (6 atoms, 486 k-points, spin-polarised, light settings) to 78 s (12 atoms, 256 k-points, spin-polarised, light settings) on 4 vCPUs, summing to 5.8 min.", "r²SCAN single point, 3 runs (12 atoms, spin-polarised): from 22 s (192 k-points, light settings) to 26 s (256 k-points, light settings) on 16 vCPUs (AMD EPYC), summing to 70 s.", "r²SCAN relaxation, 3 runs (spin-polarised): from 11 s (6 atoms, 384 k-points, 5 steps) to 53 s (12 atoms, 392 k-points, 4 steps) on 16 vCPUs, summing to 75 s.", "r²SCAN single point with band energies (12 atoms, 392 k-points, bands at 130 k-points, spin-polarised): 36 s on 16 vCPUs (AMD EPYC).", "r²SCAN single point with density of states (12 atoms, 98 k-points, 784-point k-mesh for the density of states, spin-polarised): 21 s on 16 vCPUs (AMD EPYC).", "r²SCAN+SOC single point with density of states (12 atoms, 98 k-points, 784-point k-mesh for the density of states): 57 s on 16 vCPUs (AMD EPYC).", "Together these used 93 vCPU-minutes."]}}